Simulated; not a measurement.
{"formula": "Ta2AlC", "space_group": "P6_3/mmc", "property": "barrier to an atom's migration", "of": {"atom": "Al", "mechanism": "interstitial", "path": "the easiest"}, "method": {"name": "r²SCAN in a supercell, on paths from nudged elastic bands in the learned potential PET-MAD", "program": "The DFT code, with UPET 0.3.1 and ASE 3.30 for the paths", "known_error": "For self-interstitials in our tests, plain r²SCAN was within 0.06 eV of the measured barrier in four pure metals, and 0.8 eV above it in platinum."}, "notes": ["The barrier is the least energy, above the lowest form of one isolated interstitial, at which the hops that were found join into an endless path. The energy to make the interstitial, its binding to other defects, and zero-point motion are left out.", "The supercell has 72 atoms and repeats every 9.2 Å, with the crystal's lattice held. The interstitial is neutral, since the crystal is a metal.", "The potential's own figures and the hops' lengths come from structures that the learned potential PET-MAD relaxed and DFT didn't. The potential was trained on r²SCAN.", "Fixed settings of the search for hops, unless a run says otherwise: BFGS relaxes the defect's forms to 0.015 eV/Å or for 150 steps, whichever comes first. Each hop is first relaxed halfway along, in up to 5 of the roomiest ways past the atoms in between. Only hops that may bear on a barrier, and a few more, get a band, by one of those ways. Another way gets one only if its middle lies below that band's top, so a lower way can be missed. A band starts with 5 to 9 images between its ends, and has springs of 1 eV/Å² and the improved tangent. FIRE moves it to 0.3 eV/Å or for 25 steps, and then, with its top image climbing and looser limits for the others, to 0.04 eV/Å or for 80 steps. A band that passes a resting place is split there. A top image that hasn't settled is then moved on its own, by BFGS. A hop is given up if its ends relax to other places, if over 0.12 eV/Å is left on its top image, or if an atom jumps over 2.2 Å between images. In a larger cell BFGS relaxes each form and saddle to 0.01 eV/Å or for 110 steps, with a saddle kept from moving along its band. Any band still running 120 minutes into the search is stopped, and so is any relaxation at 180 minutes.", "Fixed settings of DFT's correction of a hop: it takes up to 10 quasi-Newton steps, which start from the potential's force constants and move no atom over 0.2 Å. They end once the next is predicted to change the energy by under 0.02 eV, or 0.06 after the last that is allowed, and that change is added. A saddle whose first forces reach 0.15 eV/Å (rms) is also tested by a step off it, if any step is left.", "The values leave out spin–orbit coupling."], "caution": "Some of these results are doubtful; see the notes after them.", "structure": {"cell": {"a": 3.075, "c": 13.932}, "sites": [["Ta", "4f", "1/3", "2/3", 0.5904], ["Al", "2c", "1/3", "2/3", 0.25], ["C", "2a", 0, 0, 0]], "relaxed_in": "r²SCAN", "starting_structure": "a calculated one from the Materials Project"}, "values": {"barrier_eV": 0.14, "path_crosses_the_crystal": "in the ab plane", "hops_calculated_in_DFT": [{"between": "form A and form B", "length_Å": 1.34, "direction": "in the ab plane", "saddle_above_the_lowest_form_eV": 0.14}], "energy_above_the_lowest_form_eV": {"form A": 0.0, "form B": 0.14}, "neighbours_of_the_atom_that_moves_farthest": {"at_the_limiting_saddle": "6 Ta at 2.74 to 3.08 Å, 2 C at 3.52 Å, 3 Al at 2.37 to 2.51 Å and 1 more Al at 3.17 Å", "nearest_other_atom_there": "Al at 3.82 Å", "nearest_Ta_there_had_they_not_moved": "2.69 to 3.15 Å", "nearest_Ta_when_it_is_on_its_lattice_site": "6 at 2.85 Å"}, "by_the_learned_potential_alone": {"barrier_without_size_correction_eV": 0.12, "energies_along_the_limiting_hop_without_size_correction_eV": [0.0, 0.03, 0.05, 0.03, 0.0, 0.05, 0.09, 0.12, 0.0], "limiting_hop_bows_by_Å": 0.0}}, "ground_state": {"method": "r²SCAN", "program": "dft", "energy_above_hull_meV_per_atom": 5, "magnetic_order": "none"}, "notes_on_the_results": {"notes": ["As the potential relaxes it in this supercell, without DFT, the interstitial can rest in several forms. Form A is at (0.00, 0.00, 0.25), with 6 Ta at 2.80 Å, 2 C at 3.47 Å and 3 Al at 2.36 Å. Form B, which is 0.13 eV higher, is a pair of Al atoms 2.40 Å apart, in place of one on a site of Al.", "The barrier isn't corrected for the strain between the defect and its periodic copies, which is often worth 0.1 eV. The potential's correction, from a cell of 288 atoms (16.7 Å), wasn't applied, since it would cancel over half of the barrier: it is −0.14 eV.", "In the potential, and before any correction for the cell's size, the limiting hop has a resting place on the way, 0.12 eV below the saddle.", "On the potential's interstitial and saddle, r²SCAN found forces of 0.13 eV/Å (rms). Relaxing them in r²SCAN moved atoms by up to 0.16 Å. That took 2 steps for the interstitial and 1 step for the saddle.", "No barrier is given for all three directions, since the search in the learned potential found no path in all three directions among the hops of up to 6.3 Å that it screened. It dropped 2 of those, for lying over about 5 eV halfway or for sliding to another resting place. Longer hops, and paths by way of any but the lowest few resting places, weren't tried.", "The saddle that limits the potential's easiest path in the larger cell lies there at 0.03 eV, against 0.12 eV in the supercell, so the cell's size may matter more than usual.", "In the supercell the potential has 0.12 eV for the saddle that limits its own easiest path, and on the same structures, with no atom moved, a second potential, PET-OMat, has 0.23 eV.", "The search follows a limited number of forms and hops, and can miss a lower path. Of 3 candidate hops, 1 was followed to a saddle."]}, "run_times": {"this_property": ["The learned potential PET-MAD, relaxations and nudged elastic bands for an interstitial's hops, then single points of the smaller cell in PET-OMat (73 atoms, at least 1 path, minima and saddles relaxed again with 289 atoms): 2.0 min on 16 vCPUs (AMD EPYC).", "The learned potential PET-MAD, finite-difference Hessian to precondition DFT's steps, 3 runs (73 atoms): 46 to 49 s each on 4 vCPUs, summing to 2.4 min.", "r²SCAN single point, 7 runs (73 atoms, 75 k-points): 43 s to 2.4 min each on 16 vCPUs (AMD EPYC), summing to 11 min.", "Together these used 3.5 vCPU-hours."]}}